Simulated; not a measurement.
{"material": "Hf₂Pd on c-BN(001)", "family": "contacts to nitride semiconductors", "design": {"semiconductor": "c-BN", "face": "(001)", "contact": "Hf2Pd"}, "name": "Hf₂Pd on c-BN(001)", "semiconductor": "c-BN", "semiconductor_face": "(001)", "contact": "Hf2Pd", "contact_structure": "relaxed from COD 1522586", "contact_space_group": "I4/mmm", "spin": "none, so any magnetic order is left out", "terminating_element": null, "segregated_element": null, "method": "Periodic cells of alternating semiconductor and contact, each with two interfaces and its own orientation of the contact, which takes the strain. The learned potential PET-MAD chose each cell's endings and arrangement. Our DFT code then relaxed all but the semiconductor's middle in r²SCAN (PAW, 480 eV). A barrier joins r²SCAN's Fermi level to the bulk's HSE06 band edges through the electrostatic potential in that middle, with spin–orbit coupling in the valence edge. It and the interface energy are means of the cell's two interfaces. The interface energy is against the bulk semiconductor and the strained contact, whose strain energy is the learned potential's, at the chemical potentials given, which are in the middle of any range that is left free, and against the pure element for any added atoms. That with no reservoir has each cell at the potentials that favour it least, of those that the two crystals allow. A relaxation has settled once its forces are under 0.12 eV/Å and the next step promises under 0.03 eV, or once they are under 0.35 eV/Å and two steps have gained under 0.03 eV.", "check_against_measurements": {"summary": "This method failed its comparison with measurements on such contacts. Against published electron barriers of 13 contacts on GaN and AlN, it was 1.16 eV off (root mean square), though studies of n-type and p-type layers differ by more than that among themselves. Within one study, the difference between two contacts was 1.00 eV off, which is worse than the 0.42 eV of predicting none. AlGaN₂, BN, most compounds and interface energies are unchecked. That comparison came before the search was made to favour stoichiometric faces, and a rerun of most of its cases was still worse than predicting none. The calculated gaps of GaN and AlN are 3.15 and 5.61 eV, against a measured 3.43 (Liu et al., MRS Proceedings) and 6.02 (Physical Review B 82, 075208, 2010). So these values are this method's, and aren't known to be a real contact's.", "properties": {}}, "notes": ["with one cell, the barrier is that of the arrangement found, and another search could give a different one", "every interface is clean and at 0 K; the search lets the outer 3 to 4 Å of each crystal mix, which for a reactive metal can take up most or all of the contact, as that may be only 11 Å thick", "the search is short and can miss the lowest arrangement, and the barriers have no image lowering or band bending", "the k-mesh is shifted to leave out the zone's centre, so states at a band's very edge aren't sampled; a negative barrier means that the Fermi level lies in the band, and its size is rough", "VASP supplied the band edges' small steps from the k-mesh to the true extrema, and the spin–orbit shift", "in choosing the cells, any more or less N than a stoichiometric face has was priced at whichever end of the semiconductor's range of chemical potentials favours it least"], "electron_barrier_eV": 2.89, "hole_barrier_eV": 2.89, "hse06_band_gap_eV": 5.78, "interface_energy_J_per_m2": 2.33, "interface_energy_with_no_reservoir_J_per_m2": 2.53, "values_are": "means over the cells", "cells_without_a_result": 0, "barrier_standard_error_eV": 0.27, "barrier_standard_error_is": "from the 0.27 eV by which such a contact's cells usually scatter", "chemical_potentials_against_the_elements_eV": {"B": -1.32, "N": -1.32, "Hf": -0.39, "Pd": -0.78}, "cells": [{"contact_face": "(001)", "contact_strains_percent": [-1.1, -1.1], "area_angstrom2": 52.2, "formula": "B73Hf30N74Pd15", "electron_barrier_eV": 2.89, "hole_barrier_eV": 2.89, "interface_energy_J_per_m2": 2.33, "rough_electron_barriers_at_the_semiconductors_upper_and_lower_faces_from_the_field_in_its_middle_eV": [3.0, 2.79], "k_mesh": [4, 4, 1], "largest_force_eV_per_angstrom": 0.223, "relaxation_settled": true, "thickest_mixed_layer_angstrom": 0.0, "contact_atoms": 45, "contact_atoms_over_3.6_angstrom_from_the_semiconductors": 26, "structure_from_the_learned_potential": {"lattice_angstrom": [[5.11, 5.11, 0.0], [-5.11, 5.11, 0.0], [-0.372, -4.556, 33.812]], "species": ["Pd", "Pd", "Pd", "Pd", "Pd", "Hf", "Hf", "Hf", "Hf", "Hf", "N", "B", "N", "N", "N", "N", "B", "B", "B", "B", "B", "B", "B", "B", "N", "N", "N", "N", "N", "N", "N", "N", "B", "B", "B", "B", "B", "B", "B", "B", "N", "N", "N", "N", "N", "N", "N", "N", "B", "B", "B", "B", "B", "B", "B", "B", "N", "N", "N", "N", "N", "N", "N", "N", "B", "B", "B", "B", "B", "B", "B", "B", "N", "N", "N", "N", "N", "N", "N", "N", "B", "B", "B", "B", "B", "B", "B", "B", "N", "N", "N", "N", "N", "N", "N", "N", "B", "B", "B", "B", "B", "B", "B", "B", "N", "N", "N", "N", "N", "N", "N", "N", "B", "B", "B", "B", "B", "B", "B", "B", "N", "N", "N", "N", "N", "N", "N", "N", "B", "B", "B", "B", "B", "B", "B", "B", "N", "N", "N", "N", "N", "N", "N", "N", "B", "B", "B", "B", "B", "B", "B", "B", "N", "N", "N", "N", "N", "Hf", "Hf", "Hf", "Hf", "Hf", "Pd", "Pd", "Pd", "Pd", "Pd", "Hf", "Hf", "Hf", "Hf", "Hf", "Hf", "Hf", "Hf", "Hf", "Hf", "Pd", "Pd", "Pd", "Pd", "Pd", "Hf", "Hf", "Hf", "Hf", "Hf", "Hf", "Hf", "Hf", "Hf", "Hf"], "cartesian_positions_angstrom": [[1.296, 7.624, -11.536], [0.443, 4.543, -11.462], [-2.655, 5.605, -11.366], [3.283, 3.475, -11.39], [-0.452, 1.529, -11.312], [0.301, 9.603, -9.759], [2.428, 5.715, -9.705], [-1.502, 3.597, -9.664], [-0.643, 6.561, -9.628], [1.405, 2.495, -9.339], [2.482, 7.507, -8.539], [-1.385, 8.321, -8.302], [-1.261, 5.117, -8.163], [1.279, 5.016, -8.149], [-3.838, 5.226, -8.135], [3.821, 4.807, -8.112], [-2.558, 5.154, -7.308], [0.009, 5.078, -7.298], [-5.092, 5.116, -7.24], [2.522, 5.061, -7.209], [0.348, 2.573, -7.173], [2.544, 7.632, -7.152], [-0.232, 7.717, -7.127], [2.346, 2.603, -7.121], [-2.56, 3.817, -6.37], [0.008, 6.422, -6.379], [-0.004, 1.284, -6.347], [0.018, 3.835, -6.328], [2.562, 6.382, -6.328], [0.025, 8.944, -6.302], [-2.546, 6.393, -6.31], [2.519, 3.86, -6.232], [-1.267, 3.816, -5.439], [-1.266, 1.289, -5.412], [-1.286, 6.387, -5.414], [1.267, 6.391, -5.41], [-3.826, 6.38, -5.404], [1.291, 8.936, -5.399], [3.82, 3.842, -5.375], [1.258, 3.846, -5.36], [-1.275, 5.1, -4.54], [-3.828, 5.108, -4.519], [3.846, 5.12, -4.511], [-1.28, 2.558, -4.521], [-1.274, 7.664, -4.516], [1.28, 7.662, -4.521], [1.271, 2.55, -4.501], [1.26, 5.124, -4.502], [5.117, 5.11, -3.599], [-0.004, 2.553, -3.601], [-2.555, 2.553, -3.606], [-2.55, 5.109, -3.608], [2.556, 2.552, -3.598], [2.557, 5.116, -3.602], [-0.01, 5.113, -3.603], [0.001, 7.663, -3.603], [0.0, 1.278, -2.71], [0.0, 3.832, -2.71], [-2.555, 3.832, -2.71], [-2.555, 6.387, -2.71], [2.555, 3.832, -2.71], [2.555, 6.387, -2.71], [0.0, 6.387, -2.71], [0.0, 8.942, -2.71], [-3.832, 3.832, -1.807], [1.278, 1.278, -1.807], [3.832, 6.387, -1.807], [-1.278, 3.832, -1.807], [-1.278, 6.387, -1.807], [3.832, 3.832, -1.807], [1.278, 3.832, -1.807], [1.278, 6.387, -1.807], [-3.832, 5.11, -0.903], [1.278, 2.555, -0.903], [-1.278, 2.555, -0.903], [-1.278, 5.11, -0.903], [-1.278, 7.665, -0.903], [3.832, 5.11, -0.903], [1.278, 5.11, -0.903], [1.278, 7.665, -0.903], [-2.555, 2.555, 0.0], [-2.555, 5.11, 0.0], [5.11, 5.11, 0.0], [0.0, 2.555, 0.0], [0.0, 5.11, 0.0], [0.0, 7.665, 0.0], [2.555, 2.555, 0.0], [2.555, 5.11, 0.0], [-2.555, 3.832, 0.903], [-2.555, 6.387, 0.903], [0.0, 1.278, 0.903], [0.0, 3.832, 0.903], [0.0, 6.387, 0.903], [0.0, 8.942, 0.903], [2.555, 3.832, 0.903], [2.555, 6.387, 0.903], [3.832, 6.387, 1.807], [-1.278, 3.832, 1.807], [-3.832, 3.832, 1.807], [1.278, 1.278, 1.807], [1.278, 3.832, 1.807], [1.278, 6.387, 1.807], [-1.278, 6.387, 1.807], [3.832, 3.832, 1.807], [-1.278, 2.555, 2.71], [-1.278, 5.11, 2.71], [-3.832, 5.11, 2.71], [1.278, 2.555, 2.71], [1.278, 5.11, 2.71], [1.278, 7.665, 2.71], [-1.278, 7.665, 2.71], [3.832, 5.11, 2.71], [5.109, 5.107, 3.602], [-0.001, 2.558, 3.603], [2.555, 7.667, 3.601], [-2.555, 5.111, 3.602], [2.555, 2.554, 3.601], [2.556, 5.106, 3.599], [0.002, 5.11, 3.602], [0.003, 7.664, 3.603], [-0.01, 1.275, 4.505], [-2.555, 6.386, 4.51], [0.008, 6.382, 4.51], [-2.552, 3.833, 4.511], [2.554, 6.385, 4.505], [2.555, 3.832, 4.512], [-0.003, 8.941, 4.517], [-0.001, 3.838, 4.518], [-1.266, 6.387, 5.387], [1.26, 1.284, 5.386], [-3.829, 3.842, 5.401], [3.826, 6.385, 5.398], [-1.282, 3.841, 5.406], [1.288, 6.384, 5.401], [1.284, 3.824, 5.405], [-1.282, 8.93, 5.408], [-1.274, 7.642, 6.3], [1.275, 2.556, 6.297], [-1.276, 2.558, 6.316], [1.275, 7.668, 6.315], [-3.836, 5.099, 6.322], [-1.288, 5.113, 6.33], [3.822, 5.125, 6.319], [1.293, 5.11, 6.338], [-2.567, 5.48, 7.068], [-2.556, 2.569, 7.092], [2.56, 4.89, 7.135], [-2.555, 7.468, 7.191], [0.044, 2.573, 7.262], [-0.001, 5.116, 7.264], [-0.042, 7.651, 7.263], [-0.006, 10.227, 7.295], [-0.123, 8.936, 8.134], [0.125, 1.292, 8.142], [0.021, 3.821, 8.144], [-0.016, 6.409, 8.151], [-2.557, 2.589, 8.466], [3.048, 4.001, 9.289], [-3.052, 6.244, 9.31], [-0.992, 2.164, 9.683], [0.984, 8.07, 9.687], [0.007, 5.109, 9.731], [2.21, 5.868, 11.26], [-2.186, 4.343, 11.268], [1.155, 2.994, 11.351], [-1.135, 7.193, 11.374], [0.011, 10.215, 11.373], [-1.03, 2.069, 13.048], [3.099, 4.073, 13.109], [-3.088, 6.124, 13.113], [1.044, 8.129, 13.049], [0.007, 5.098, 13.072], [-2.046, 4.07, 15.129], [2.056, 6.13, 15.127], [1.008, 3.065, 15.127], [0.003, 10.207, 15.137], [-0.999, 7.132, 15.126], [-3.076, 6.14, 16.831], [1.019, 8.161, 16.898], [0.011, 5.094, 16.879], [-1.005, 2.04, 16.892], [3.066, 4.07, 16.825], [-2.043, 4.083, 18.577], [2.051, 6.097, 18.593], [1.031, 3.047, 18.625], [0.003, 10.209, 18.615], [-1.028, 7.15, 18.592], [-3.028, 6.115, 20.661], [1.031, 8.152, 20.635], [-0.019, 5.115, 20.631], [-1.047, 2.026, 20.652], [3.066, 4.066, 20.686]]}, "structure_relaxed_in_r2scan": {"lattice_angstrom": [[5.11, 5.11, 0.0], [-5.11, 5.11, 0.0], [-0.37, -4.506, 33.706]], "species": ["Pd", "Pd", "Pd", "Pd", "Pd", "Hf", "Hf", "Hf", "Hf", "Hf", "N", "B", "N", "N", "N", "N", "B", "B", "B", "B", "B", "B", "B", "B", "N", "N", "N", "N", "N", "N", "N", "N", "B", "B", "B", "B", "B", "B", "B", "B", "N", "N", "N", "N", "N", "N", "N", "N", "B", "B", "B", "B", "B", "B", "B", "B", "N", "N", "N", "N", "N", "N", "N", "N", "B", "B", "B", "B", "B", "B", "B", "B", "N", "N", "N", "N", "N", "N", "N", "N", "B", "B", "B", "B", "B", "B", "B", "B", "N", "N", "N", "N", "N", "N", "N", "N", "B", "B", "B", "B", "B", "B", "B", "B", "N", "N", "N", "N", "N", "N", "N", "N", "B", "B", "B", "B", "B", "B", "B", "B", "N", "N", "N", "N", "N", "N", "N", "N", "B", "B", "B", "B", "B", "B", "B", "B", "N", "N", "N", "N", "N", "N", "N", "N", "B", "B", "B", "B", "B", "B", "B", "B", "N", "N", "N", "N", "N", "Hf", "Hf", "Hf", "Hf", "Hf", "Pd", "Pd", "Pd", "Pd", "Pd", "Hf", "Hf", "Hf", "Hf", "Hf", "Hf", "Hf", "Hf", "Hf", "Hf", "Pd", "Pd", "Pd", "Pd", "Pd", "Hf", "Hf", "Hf", "Hf", "Hf", "Hf", "Hf", "Hf", "Hf", "Hf"], "cartesian_positions_angstrom": [[1.258, 7.557, -11.527], [0.439, 4.53, -11.473], [-2.669, 5.504, -11.407], [3.293, 3.504, -11.445], [-0.491, 1.461, -11.34], [0.323, 9.564, -9.756], [2.414, 5.667, -9.691], [-1.443, 3.508, -9.63], [-0.738, 6.501, -9.69], [1.423, 2.466, -9.323], [2.413, 7.528, -8.544], [-1.35, 8.294, -8.312], [-1.255, 5.097, -8.172], [1.289, 5.004, -8.136], [-3.847, 5.22, -8.136], [3.831, 4.783, -8.117], [-2.559, 5.14, -7.333], [0.011, 5.067, -7.311], [-5.092, 5.124, -7.248], [2.527, 5.051, -7.214], [0.271, 2.588, -7.22], [2.534, 7.635, -7.164], [-0.281, 7.719, -7.096], [2.478, 2.6, -7.127], [-2.56, 3.819, -6.363], [0.007, 6.42, -6.372], [-0.014, 1.3, -6.358], [0.007, 3.83, -6.327], [2.562, 6.379, -6.332], [0.018, 8.953, -6.291], [-2.548, 6.395, -6.324], [2.538, 3.852, -6.234], [-1.271, 3.82, -5.44], [-1.268, 1.29, -5.427], [-1.294, 6.382, -5.428], [1.27, 6.399, -5.424], [-3.831, 6.384, -5.428], [1.288, 8.934, -5.417], [3.82, 3.854, -5.368], [1.265, 3.844, -5.389], [-1.277, 5.111, -4.53], [-3.829, 5.11, -4.525], [3.837, 5.129, -4.5], [-1.28, 2.554, -4.519], [-1.274, 7.663, -4.507], [1.285, 7.666, -4.514], [1.272, 2.555, -4.504], [1.265, 5.124, -4.51], [5.115, 5.112, -3.61], [-0.001, 2.552, -3.612], [-2.552, 2.553, -3.612], [-2.557, 5.108, -3.618], [2.553, 2.551, -3.608], [2.549, 5.118, -3.606], [-0.004, 5.112, -3.614], [0.002, 7.662, -3.61], [0.0, 1.278, -2.71], [0.0, 3.832, -2.71], [-2.555, 3.832, -2.71], [-2.555, 6.387, -2.71], [2.555, 3.832, -2.71], [2.555, 6.387, -2.71], [0.0, 6.387, -2.71], [0.0, 8.942, -2.71], [-3.832, 3.832, -1.807], [1.278, 1.278, -1.807], [3.832, 6.387, -1.807], [-1.278, 3.832, -1.807], [-1.278, 6.387, -1.807], [3.832, 3.832, -1.807], [1.278, 3.832, -1.807], [1.278, 6.387, -1.807], [-3.832, 5.11, -0.903], [1.278, 2.555, -0.903], [-1.278, 2.555, -0.903], [-1.278, 5.11, -0.903], [-1.278, 7.665, -0.903], [3.832, 5.11, -0.903], [1.278, 5.11, -0.903], [1.278, 7.665, -0.903], [-2.555, 2.555, 0.0], [-2.555, 5.11, 0.0], [5.11, 5.11, 0.0], [0.0, 2.555, 0.0], [0.0, 5.11, 0.0], [0.0, 7.665, 0.0], [2.555, 2.555, 0.0], [2.555, 5.11, 0.0], [-2.555, 3.832, 0.903], [-2.555, 6.387, 0.903], [0.0, 1.278, 0.903], [0.0, 3.832, 0.903], [0.0, 6.387, 0.903], [0.0, 8.942, 0.903], [2.555, 3.832, 0.903], [2.555, 6.387, 0.903], [3.832, 6.387, 1.807], [-1.278, 3.832, 1.807], [-3.832, 3.832, 1.807], [1.278, 1.278, 1.807], [1.278, 3.832, 1.807], [1.278, 6.387, 1.807], [-1.278, 6.387, 1.807], [3.832, 3.832, 1.807], [-1.278, 2.555, 2.71], [-1.278, 5.11, 2.71], [-3.832, 5.11, 2.71], [1.278, 2.555, 2.71], [1.278, 5.11, 2.71], [1.278, 7.665, 2.71], [-1.278, 7.665, 2.71], [3.832, 5.11, 2.71], [5.11, 5.111, 3.613], [-0.004, 2.555, 3.614], [2.555, 7.665, 3.614], [-2.556, 5.112, 3.61], [2.555, 2.551, 3.613], [2.556, 5.106, 3.612], [0.0, 5.11, 3.612], [0.004, 7.663, 3.615], [-0.003, 1.275, 4.52], [-2.558, 6.383, 4.514], [0.0, 6.382, 4.52], [-2.553, 3.837, 4.514], [2.55, 6.384, 4.512], [2.555, 3.832, 4.513], [0.002, 8.945, 4.516], [-0.006, 3.837, 4.517], [-1.275, 6.4, 5.415], [1.268, 1.286, 5.421], [-3.828, 3.837, 5.419], [3.824, 6.382, 5.418], [-1.284, 3.843, 5.424], [1.282, 6.377, 5.422], [1.269, 3.817, 5.413], [-1.269, 8.933, 5.419], [-1.282, 7.659, 6.31], [1.277, 2.561, 6.312], [-1.278, 2.557, 6.319], [1.27, 7.661, 6.319], [-3.829, 5.099, 6.334], [-1.289, 5.12, 6.341], [3.822, 5.121, 6.337], [1.285, 5.1, 6.339], [-2.558, 5.392, 7.131], [-2.558, 2.548, 7.104], [2.551, 4.834, 7.132], [-2.556, 7.658, 7.225], [0.041, 2.564, 7.276], [-0.002, 5.109, 7.283], [-0.047, 7.657, 7.277], [-0.001, 10.221, 7.309], [-0.098, 8.937, 8.147], [0.096, 1.285, 8.147], [0.026, 3.814, 8.165], [-0.037, 6.405, 8.162], [-2.554, 2.525, 8.475], [3.092, 4.017, 9.297], [-3.084, 6.212, 9.289], [-0.981, 2.154, 9.696], [0.994, 8.075, 9.691], [0.0, 5.114, 9.725], [2.196, 5.881, 11.273], [-2.194, 4.336, 11.266], [1.158, 3.019, 11.366], [-1.142, 7.205, 11.367], [0.002, 10.22, 11.391], [-1.032, 2.07, 13.026], [3.104, 4.093, 13.083], [-3.094, 6.119, 13.08], [1.039, 8.143, 13.033], [0.004, 5.104, 13.033], [-2.039, 4.07, 15.079], [2.05, 6.139, 15.076], [1.02, 3.077, 15.063], [0.006, 10.221, 15.08], [-1.016, 7.135, 15.066], [-3.07, 6.131, 16.791], [1.021, 8.174, 16.809], [-0.003, 5.104, 16.81], [-1.016, 2.037, 16.829], [3.076, 4.077, 16.776], [-2.049, 4.087, 18.508], [2.046, 6.116, 18.524], [1.031, 3.057, 18.529], [-0.009, 10.208, 18.559], [-1.023, 7.154, 18.523], [-3.044, 6.133, 20.554], [1.016, 8.165, 20.558], [-0.004, 5.115, 20.537], [-1.042, 2.038, 20.545], [3.057, 4.072, 20.589]]}}], "notes_on_the_results": {"notes": ["the search could add or remove atoms at the chemical potentials given, as if from a reservoir, and the interface energy includes what that gained; had the two crystals been their only source, with pure elements left over, the same cells would give 2.53 J/m², or less if those elements reacted in turn"]}, "run_times": ["structure search with the learned potential PET-MAD (192 atoms): 983 s on 16 vCPUs (Intel Xeon).", "r²SCAN relaxation in our DFT code (192 atoms): 994 s on 16 vCPUs (Intel Xeon).", "r²SCAN single point in our DFT code (192 atoms): 1,604 s on 16 vCPUs (Intel Xeon)."]}